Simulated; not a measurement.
{"formula": "Y6ScIn", "space_group": "P4/mmm", "property": "altermagnetism and spin splitting", "method": {"name": "r²SCAN", "program": "dft", "known_error": "Its classing of a given order agreed with a second analysis for all 137 antiferromagnets in our tests, so it is as sure as the calculated order and structure."}, "notes": ["The remaining notes are on the crystal's structure and ground state.", "r²SCAN can give a metal moments that are too large, or that the real one lacks, and can choose the wrong order."], "values": {"is_altermagnet": false, "largest_spin_moment_within_a_sphere_μB": 0.41}, "structure": {"cell": {"a": 4.927, "c": 9.937}, "sites": [["Y", "1a", 0, 0, 0], ["Y", "1b", 0, 0, 0.5], ["Y", "4i", 0, 0.5, 0.2532], ["Sc", "1c", 0.5, 0.5, 0], ["In", "1d", 0.5, 0.5, 0.5]], "relaxed_in": "r²SCAN", "starting_structure": "a calculated one from the Alexandria database"}, "ground_state": {"method": "r²SCAN", "program": "dft", "energy_above_hull_meV_per_atom": 64, "magnetic_order": "antiferromagnetic"}, "notes_on_the_results": {"notes": ["In the calculated order, spins are opposed in all of the Y2–Y2 pairs at 4.93 Å and in none at 6.97 Å. An element's sites are numbered as they come in the structure. The real crystal's pattern can be another.", "It isn't an altermagnet, since a translation takes one spin's atoms to the other's, which makes the two spins' bands the same at every k-point. None of the orders that were searched is one."]}}